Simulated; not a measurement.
{"formula": "CoMnV4O12", "space_group": "P1", "property": "magnetic ground state among collinear orders", "method": {"name": "r²SCAN+U (U = 2.3 eV on Co, 1.7 eV on Mn and 1 eV on V)", "program": "dft", "known_error": "On oxides and halides with a U in our tests, it told rightly whether a magnet has a net moment or is an antiferromagnet in 158 of 184, missed measured ordered moments by 0.3 μB on average, and gave an order to 10 of 11 that really have none. Its competing phases and elements may have used one too. Put on one zero, their energies agreed within 0.13 meV per atom in nine of ten, but about one magnetic run in fifty ended in another state."}, "notes": ["The moments are spins alone, and a site's is that within a sphere whose radius is about 0.4 of its atom's shortest bond.", "A label such as V1 counts that element's sites, in the structure's order.", "In our tests on oxides, the gap in r²SCAN with a U missed measured ones by 0.5 eV on average, and was about as often too wide as too narrow.", "With a U, an order of the d orbitals can distort a crystal far more than it really does."], "caution": "Some of these results are doubtful; see the notes after them.", "structure": {"cell": {"a": 5.811, "b": 6.754, "c": 6.766, "alpha": 83.77, "beta": 74.69, "gamma": 74.46}, "sites": [["Co", "1a", 0, 0, 0], ["Mn", "1a", 0.4983, 0.1739, 0.826], ["V", "1a", 0.0076, 0.8804, 0.5231], ["V", "1a", 0.4955, 0.2932, 0.299], ["V", "1a", 0.504, 0.7016, 0.7037], ["V", "1a", 0.99, 0.4761, 0.1225], ["O", "1a", 0.0271, 0.9981, 0.2952], ["O", "1a", 0.1014, 0.286, 0.954], ["O", "1a", 0.2002, 0.4391, 0.2785], ["O", "1a", 0.3021, 0.731, 0.5419], ["O", "1a", 0.381, 0.892, 0.8718], ["O", "1a", 0.474, 0.1716, 0.5248], ["O", "1a", 0.5255, 0.475, 0.8242], ["O", "1a", 0.6161, 0.1259, 0.1079], ["O", "1a", 0.6972, 0.4545, 0.271], ["O", "1a", 0.7994, 0.7225, 0.5608], ["O", "1a", 0.8984, 0.0475, 0.7138], ["O", "1a", 0.9659, 0.7053, 0.0066]], "relaxed_in": "r²SCAN+U (U = 2.3 eV on Co, 1.7 eV on Mn and 1 eV on V)", "starting_structure": "a calculated one from the Materials Project"}, "values": {"magnetic_order": "ferromagnetic", "kind_of_order_is_decided_in_this_method": true, "net_moment_μB_per_formula_unit": 8.0, "magnetisation_T": 0.38, "site_moments_μB": {"Co": 2.6, "Mn": 4.1, "V1": 0.07, "V4": 0.08, "V3": 0.11, "V2": 0.11}, "list_of_orders": [{"order": "parallel spins", "energy_meV_per_magnetic_atom": 0}, {"order": "spins opposed in none of the Co–Mn pairs at 3.30 Å, none at 5.65 Å and all at 5.67 Å", "energy_meV_per_magnetic_atom": 1.1}, {"order": "spins opposed in none of the Co–Mn pairs at 3.30 Å, all at 5.65 Å and none at 5.67 Å", "energy_meV_per_magnetic_atom": 1.1}, {"order": "spins opposed in half of the Co–Mn pairs at 3.30 Å, none at 5.65 Å and all at 5.67 Å", "energy_meV_per_magnetic_atom": 2.2}, {"order": "Co opposed to Mn (spins opposed in all of the Co–Mn pairs at 3.30 Å, all at 5.65 Å and all at 5.67 Å)", "energy_meV_per_magnetic_atom": 5.0}]}, "ground_state": {"method": "r²SCAN+U", "program": "dft", "energy_above_hull_meV_per_atom": 0}, "notes_on_the_results": {"notes": ["By their coarse meshes of k-points, the list's energies can be several meV off.", "The crystal's structure is within 0.1 Å of space group C2.", "The crystal's relaxation began in space group C2 with 18 atoms in the primitive cell, and didn't keep that symmetry.", "This is the lowest state found from 16 collinear starts. The list's distances and energies, per Co or Mn atom, are from rougher runs with fewer k-points, on the structure relaxed from parallel spins. With the full k-points, and relaxed only where that promised a gain, the best other state lies 1.1 meV per Co or Mn atom higher. The list leaves out further states, from +2.6 up.", "The electrons with a U may settle in several states, and this is the lowest that a search found in this cell. The orbitals with a U have less symmetry than the starting structure, and the atoms were free to follow."]}}